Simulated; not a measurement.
{"material": "monolayer h-BN on PtTe₂", "family": "monolayer boron nitride on conductors", "design": {"channel": "h-BN", "contact": "PtTe2", "face": null}, "system": "monolayer h-BN on PtTe₂", "channel": "h-BN", "contact": "PtTe₂", "contact_structure": "1T", "contact_face": "(0001)", "method": "One unstrained sheet on a slab of the contact, relaxed in r²SCAN+rVV10 by our DFT code, with 0.1 eV of Gaussian smearing, from a structure that the learned potential PET-MAD had chosen and relaxed. The free sheet's HSE06 band edges, with spin–orbit shifts from r²SCAN in VASP, are placed by the electrostatic potential at the sheet's innermost atoms. The values are the cells' weighted mean.", "check_against_measurements": {"summary": "Against published spectra on nine clean conductors (graphite, and faces of Cu, Ni, Pt, Ir, Rh and Ru, such as those of Fernandez et al.), the hole barriers were all too low, by 0.49 eV on average. The change from one contact to another was 0.40 eV off (root mean square), against 0.93 for predicting no change, or 0.39 against 0.52 without Ni. Rh counts at the upper of its two bands, and Ru at an upper band that was read by eye from a figure of Brugger et al. (2008). With the value that they state, the change is 1.14 eV off, against 1.44. A tenth measured contact gave no result. The other properties, the metallic compounds and the layered conductors but graphite weren't compared. These figures are from single relaxations, with no second start close to the contact.", "properties": {"hole barrier": {"bar": "missed, with an error in a change of 1.14 eV if Ru counts at its source's own value, against a bar of 0.40 and 1.44 for predicting no change, though the least resolved change rests on the 0.40 eV that its upper band gives", "least_change_taken_as_resolved": "0.4 eV"}}}, "known_limit": "A grown sheet's large moiré, with its tightly and loosely bound regions, isn't represented. Free h-BN's calculated conduction edge lies at Γ and near the vacuum level, so it is probably a diffuse state outside the sheet, which a contact would move. It was shifted rigidly all the same. The barrier to the sheet's own band at K is about 0.5 eV higher. The relaxation finds one minimum, from a learned potential's choice, though the sheet may have both a close one and a distant one.", "limits": "This is an ideal, clean and static contact to an undoped sheet, unlike a metal that is evaporated straight onto one. The free sheet's edges are moved rigidly, which leaves out the contact's screening of the gap and the mixing of their states. Barriers read from transistors can be far lower. Only pure Fe, Co and Ni have spin, and no charge density wave is looked for. The sheet can shift one thin slab's work function by up to about 0.3 eV.", "definitions": "The electron barrier is the sheet's conduction edge less the Fermi level, and the hole barrier the Fermi level less its valence edge. The spacing is between the two facing planes of atoms. The work of separation parts the two without letting either relax.", "free_sheet": {"structure": "honeycomb", "lattice_A": [2.499, 2.499], "ionisation_energy_eV": 6.576, "electron_affinity_eV": 0.955}, "values": {"electron_barrier_eV": 3.15, "hole_barrier_eV": 2.47, "work_function_of_slab_underside_eV": 4.38, "vacuum_level_change_on_adding_sheet_eV": -0.221, "rigid_work_of_separation_J_per_m2": 0.25, "spacing_between_outer_planes_A": 3.62}, "cells": [{"contact_thickness": "2 layers", "contact_strains": [0.0189, 0.0189], "area_A2": 102.79, "weight": 0.241, "values": {"electron_barrier_eV": 3.175, "hole_barrier_eV": 2.446, "work_function_of_slab_underside_eV": 4.409, "vacuum_level_change_on_adding_sheet_eV": -0.226, "rigid_work_of_separation_J_per_m2": 0.247, "spacing_between_outer_planes_A": 3.608}, "largest_force_eV_per_A": 0.011, "structure_from_learned_potential": {"cell_A": [[-1.25, -10.823, 0.0], [8.748, -6.494, 0.0], [0.0, 0.0, 25.641]], "symbols": ["B", "N", "B", "N", "B", "N", "B", "N", "B", "N", "B", "N", "B", "N", "B", "N", "B", "N", "B", "N", "B", "N", "B", "N", "B", "N", "B", "N", "B", "N", "B", "N", "B", "N", "B", "N", "B", "N", "Te", "Te", "Te", "Te", "Te", "Te", "Te", "Pt", "Pt", "Pt", "Pt", "Pt", "Pt", "Pt", "Te", "Te", "Te", "Te", "Te", "Te", "Te", "Te", "Te", "Te", "Te", "Te", "Te", "Te", "Pt", "Pt", "Pt", "Pt", "Pt", "Pt", "Pt", "Te", "Te", "Te", "Te", "Te", "Te", "Te"], "positions_A": [[5.082, -22.121, 18.619], [5.08, -20.678, 18.634], [3.83, -19.955, 18.624], [3.831, -18.512, 18.62], [2.582, -17.79, 18.627], [2.581, -16.348, 18.634], [8.831, -24.284, 18.624], [8.829, -22.841, 18.622], [7.579, -22.12, 18.624], [7.58, -20.676, 18.631], [6.33, -19.956, 18.627], [6.33, -18.513, 18.62], [5.081, -17.791, 18.618], [5.082, -16.348, 18.623], [3.832, -15.626, 18.626], [3.831, -14.184, 18.619], [2.582, -13.463, 18.622], [2.581, -12.019, 18.641], [10.079, -22.121, 18.618], [10.08, -20.678, 18.612], [8.831, -19.955, 18.618], [8.83, -18.513, 18.615], [7.58, -17.792, 18.623], [7.581, -16.348, 18.634], [6.331, -15.627, 18.628], [6.33, -14.184, 18.633], [5.08, -13.462, 18.618], [5.082, -12.019, 18.61], [3.832, -11.297, 18.621], [3.831, -9.855, 18.615], [2.582, -9.134, 18.618], [2.582, -7.69, 18.634], [10.079, -17.791, 18.619], [10.08, -16.348, 18.608], [8.83, -15.626, 18.617], [8.831, -14.183, 18.621], [7.581, -13.463, 18.626], [7.58, -12.02, 18.624], [0.008, 0.01, 15.09], [0.908, -4.013, 15.095], [1.788, -8.036, 15.095], [4.829, -5.254, 15.089], [2.686, -12.055, 15.093], [5.726, -9.268, 15.093], [6.61, -13.284, 15.094], [1.614, -1.744, 13.746], [2.507, -5.766, 13.745], [3.4, -9.784, 13.751], [6.435, -7.001, 13.742], [4.291, -13.804, 13.744], [7.328, -11.019, 13.747], [-0.53, -8.546, 13.745], [1.08, -10.3, 12.427], [3.222, -3.498, 12.425], [4.113, -7.519, 12.425], [5.9, -15.556, 12.422], [5.007, -11.535, 12.427], [8.043, -8.754, 12.424], [0.186, -6.279, 12.426], [0.0, 0.0, 9.676], [0.893, -4.02, 9.676], [1.785, -8.04, 9.676], [4.82, -5.257, 9.676], [2.678, -12.06, 9.676], [5.713, -9.277, 9.676], [6.606, -13.297, 9.676], [1.607, -1.752, 8.345], [2.499, -5.772, 8.345], [3.392, -9.792, 8.345], [6.427, -7.009, 8.345], [4.285, -13.812, 8.345], [7.32, -11.029, 8.345], [-0.536, -8.555, 8.345], [1.071, -10.308, 7.0], [3.214, -3.504, 7.0], [4.106, -7.524, 7.0], [5.892, -15.564, 7.0], [4.999, -11.544, 7.0], [8.034, -8.761, 7.0], [0.178, -6.288, 7.0]]}, "structure_after_dft": {"cell_A": [[-1.25, -10.823, 0.0], [8.748, -6.494, 0.0], [0.0, 0.0, 25.641]], "symbols": ["B", "N", "B", "N", "B", "N", "B", "N", "B", "N", "B", "N", "B", "N", "B", "N", "B", "N", "B", "N", "B", "N", "B", "N", "B", "N", "B", "N", "B", "N", "B", "N", "B", "N", "B", "N", "B", "N", "Te", "Te", "Te", "Te", "Te", "Te", "Te", "Pt", "Pt", "Pt", "Pt", "Pt", "Pt", "Pt", "Te", "Te", "Te", "Te", "Te", "Te", "Te", "Te", "Te", "Te", "Te", "Te", "Te", "Te", "Pt", "Pt", "Pt", "Pt", "Pt", "Pt", "Pt", "Te", "Te", "Te", "Te", "Te", "Te", "Te"], "positions_A": [[5.085, -22.113, 18.597], [5.085, -20.671, 18.614], [3.836, -19.949, 18.593], [3.835, -18.505, 18.591], [2.585, -17.784, 18.604], [2.585, -16.341, 18.609], [8.834, -24.278, 18.599], [8.834, -22.835, 18.596], [7.584, -22.113, 18.597], [7.584, -20.67, 18.609], [6.335, -19.949, 18.605], [6.335, -18.506, 18.592], [5.085, -17.784, 18.588], [5.085, -16.341, 18.594], [3.835, -15.62, 18.592], [3.835, -14.176, 18.589], [2.586, -13.454, 18.602], [2.586, -12.012, 18.631], [10.084, -22.113, 18.597], [10.084, -20.67, 18.591], [8.834, -19.948, 18.594], [8.834, -18.506, 18.592], [7.584, -17.784, 18.592], [7.585, -16.34, 18.61], [6.335, -15.619, 18.605], [6.334, -14.177, 18.612], [5.085, -13.455, 18.593], [5.085, -12.012, 18.588], [3.835, -11.29, 18.601], [3.835, -9.847, 18.588], [2.586, -9.126, 18.594], [2.586, -7.683, 18.614], [10.084, -17.784, 18.603], [10.084, -16.341, 18.59], [8.834, -15.619, 18.595], [8.834, -14.176, 18.593], [7.584, -13.455, 18.597], [7.585, -12.012, 18.595], [-0.0, -0.003, 14.99], [0.895, -4.021, 14.992], [1.782, -8.042, 14.991], [4.823, -5.257, 14.991], [2.68, -12.06, 14.987], [5.711, -9.274, 14.989], [6.607, -13.293, 14.991], [1.607, -1.753, 13.643], [2.5, -5.773, 13.644], [3.392, -9.792, 13.641], [6.428, -7.009, 13.64], [4.286, -13.812, 13.643], [7.321, -11.028, 13.644], [-0.536, -8.555, 13.643], [1.07, -10.308, 12.336], [3.215, -3.506, 12.337], [4.106, -7.524, 12.335], [5.893, -15.564, 12.335], [5.0, -11.544, 12.336], [8.035, -8.762, 12.336], [0.179, -6.287, 12.338], [0.0, 0.0, 9.819], [0.893, -4.02, 9.819], [1.785, -8.04, 9.819], [4.82, -5.257, 9.819], [2.678, -12.06, 9.819], [5.713, -9.277, 9.819], [6.606, -13.297, 9.819], [1.607, -1.752, 8.511], [2.499, -5.772, 8.511], [3.392, -9.792, 8.511], [6.427, -7.009, 8.511], [4.285, -13.812, 8.511], [7.32, -11.029, 8.511], [-0.536, -8.555, 8.511], [1.071, -10.308, 7.163], [3.214, -3.504, 7.163], [4.106, -7.524, 7.163], [5.892, -15.564, 7.163], [4.999, -11.544, 7.163], [8.034, -8.761, 7.163], [0.178, -6.288, 7.163]]}}, {"contact_thickness": "2 layers", "contact_strains": [-0.006, -0.006], "area_A2": 167.72, "weight": 0.759, "values": {"electron_barrier_eV": 3.143, "hole_barrier_eV": 2.478, "work_function_of_slab_underside_eV": 4.371, "vacuum_level_change_on_adding_sheet_eV": -0.22, "rigid_work_of_separation_J_per_m2": 0.251, "spacing_between_outer_planes_A": 3.624}, "largest_force_eV_per_A": 0.011, "structure_from_learned_potential": {"cell_A": [[-4.999, 12.987, 0.0], [-8.748, -10.823, 0.0], [0.0, 0.0, 25.976]], "symbols": ["B", "N", "B", "N", "B", "N", "B", "N", "B", "N", "B", "N", "B", "N", "B", "N", "B", "N", "B", "N", "B", "N", "B", "N", "B", "N", "B", "N", "B", "N", "B", "N", "B", "N", "B", "N", "B", "N", "B", "N", "B", "N", "B", "N", "B", "N", "B", "N", "B", "N", "B", "N", "B", "N", "B", "N", "B", "N", "B", "N", "B", "N", "Te", "Te", "Te", "Te", "Te", "Te", "Te", "Te", "Te", "Te", "Te", "Te", "Pt", "Pt", "Pt", "Pt", "Pt", "Pt", "Pt", "Pt", "Pt", "Pt", "Pt", "Pt", "Te", "Te", "Te", "Te", "Te", "Te", "Te", "Te", "Te", "Te", "Te", "Te", "Te", "Te", "Te", "Te", "Te", "Te", "Te", "Te", "Te", "Te", "Te", "Te", "Pt", "Pt", "Pt", "Pt", "Pt", "Pt", "Pt", "Pt", "Pt", "Pt", "Pt", "Pt", "Te", "Te", "Te", "Te", "Te", "Te", "Te", "Te", "Te", "Te", "Te", "Te"], "positions_A": [[-13.113, -3.245, 18.965], [-13.113, -1.802, 18.972], [-14.362, -1.08, 18.968], [-14.361, 0.363, 18.961], [-15.61, 1.083, 18.959], [-15.611, 2.526, 18.952], [-16.861, 3.246, 18.96], [-16.861, 4.691, 18.976], [-18.111, 5.412, 18.96], [-18.111, 6.855, 18.956], [-11.862, -1.082, 18.963], [-11.862, 0.361, 18.966], [-13.111, 1.084, 18.966], [-13.111, 2.528, 18.973], [-14.362, 3.248, 18.958], [-14.361, 4.691, 18.954], [-15.61, 5.413, 18.958], [-15.611, 6.856, 18.952], [-16.861, 7.576, 18.959], [-16.862, 9.02, 18.973], [-10.613, 1.083, 18.964], [-10.611, 2.527, 18.971], [-11.86, 3.248, 18.964], [-11.861, 4.691, 18.958], [-13.111, 5.412, 18.962], [-13.112, 6.856, 18.974], [-14.362, 7.578, 18.958], [-14.363, 9.02, 18.957], [-15.612, 9.742, 18.963], [-15.611, 11.185, 18.961], [-9.361, 3.248, 18.966], [-9.362, 4.692, 18.967], [-10.612, 5.412, 18.961], [-10.613, 6.855, 18.966], [-11.862, 7.577, 18.969], [-11.862, 9.02, 18.972], [-13.113, 9.74, 18.965], [-13.113, 11.184, 18.966], [-14.361, 11.907, 18.96], [-14.362, 13.35, 18.964], [-8.113, 5.413, 18.965], [-8.113, 6.855, 18.964], [-9.363, 7.577, 18.966], [-9.363, 9.02, 18.969], [-10.613, 9.741, 18.965], [-10.613, 11.184, 18.96], [-11.863, 11.904, 18.963], [-11.862, 13.348, 18.974], [-13.112, 14.07, 18.966], [-13.111, 15.512, 18.961], [-5.613, 5.413, 18.963], [-5.614, 6.856, 18.96], [-6.863, 7.577, 18.962], [-6.864, 9.02, 18.971], [-8.113, 9.741, 18.969], [-8.113, 11.184, 18.974], [-9.364, 11.906, 18.964], [-9.362, 13.348, 18.958], [-10.611, 14.07, 18.961], [-10.613, 15.514, 18.955], [-11.862, 16.234, 18.96], [-11.862, 17.678, 18.973], [-0.004, -0.004, 15.397], [-2.485, 6.493, 15.397], [-3.121, 2.529, 15.394], [-3.745, -1.439, 15.396], [-4.367, -5.41, 15.392], [-5.617, 9.014, 15.397], [-6.243, 5.054, 15.396], [-6.872, 1.095, 15.397], [-7.486, -2.88, 15.397], [-8.119, -6.854, 15.397], [-10.001, 3.613, 15.396], [-10.617, -0.359, 15.39], [-2.292, 0.365, 13.992], [-4.784, 6.857, 13.996], [-5.414, 2.893, 13.992], [-6.038, -1.074, 13.996], [-6.661, -5.047, 13.997], [-7.912, 9.384, 13.997], [-8.537, 5.416, 13.995], [-9.164, 1.45, 13.993], [-9.782, -2.522, 13.994], [-10.41, -6.491, 13.992], [-12.291, 3.97, 13.995], [-12.913, 0.001, 13.995], [-6.456, 11.187, 12.624], [-3.954, 4.695, 12.623], [-4.584, 0.728, 12.623], [-5.206, -3.24, 12.627], [-10.831, 5.774, 12.626], [-7.078, 7.22, 12.626], [-7.707, 3.253, 12.623], [-8.33, -0.714, 12.624], [-8.952, -4.687, 12.624], [-9.582, -8.656, 12.622], [-11.458, 1.807, 12.624], [-12.076, -2.162, 12.624], [0.0, 0.0, 9.781], [-2.499, 6.494, 9.781], [-3.124, 2.525, 9.781], [-3.749, -1.443, 9.781], [-4.374, -5.411, 9.781], [-5.624, 9.019, 9.781], [-6.249, 5.051, 9.781], [-6.873, 1.082, 9.781], [-7.498, -2.886, 9.781], [-8.123, -6.854, 9.781], [-9.998, 3.608, 9.781], [-10.623, -0.361, 9.781], [-2.291, 0.361, 8.399], [-4.791, 6.854, 8.399], [-5.415, 2.886, 8.399], [-6.04, -1.082, 8.399], [-6.665, -5.051, 8.399], [-7.915, 9.38, 8.399], [-8.54, 5.411, 8.399], [-9.165, 1.443, 8.399], [-9.789, -2.525, 8.399], [-10.414, -6.494, 8.399], [-12.289, 3.968, 8.399], [-12.914, 0.0, 8.399], [-6.457, 11.184, 7.0], [-3.957, 4.69, 7.0], [-4.582, 0.722, 7.0], [-5.207, -3.247, 7.0], [-10.831, 5.772, 7.0], [-7.082, 7.215, 7.0], [-7.707, 3.247, 7.0], [-8.331, -0.722, 7.0], [-8.956, -4.69, 7.0], [-9.581, -8.658, 7.0], [-11.456, 1.804, 7.0], [-12.081, -2.165, 7.0]]}, "structure_after_dft": {"cell_A": [[-4.999, 12.987, 0.0], [-8.748, -10.823, 0.0], [0.0, 0.0, 25.976]], "symbols": ["B", "N", "B", "N", "B", "N", "B", "N", "B", "N", "B", "N", "B", "N", "B", "N", "B", "N", "B", "N", "B", "N", "B", "N", "B", "N", "B", "N", "B", "N", "B", "N", "B", "N", "B", "N", "B", "N", "B", "N", "B", "N", "B", "N", "B", "N", "B", "N", "B", "N", "B", "N", "B", "N", "B", "N", "B", "N", "B", "N", "B", "N", "Te", "Te", "Te", "Te", "Te", "Te", "Te", "Te", "Te", "Te", "Te", "Te", "Pt", "Pt", "Pt", "Pt", "Pt", "Pt", "Pt", "Pt", "Pt", "Pt", "Pt", "Pt", "Te", "Te", "Te", "Te", "Te", "Te", "Te", "Te", "Te", "Te", "Te", "Te", "Te", "Te", "Te", "Te", "Te", "Te", "Te", "Te", "Te", "Te", "Te", "Te", "Pt", "Pt", "Pt", "Pt", "Pt", "Pt", "Pt", "Pt", "Pt", "Pt", "Pt", "Pt", "Te", "Te", "Te", "Te", "Te", "Te", "Te", "Te", "Te", "Te", "Te", "Te"], "positions_A": [[-13.112, -3.244, 18.916], [-13.111, -1.801, 18.916], [-14.362, -1.08, 18.908], [-14.362, 0.364, 18.907], [-15.611, 1.085, 18.913], [-15.611, 2.528, 18.909], [-16.861, 3.25, 18.921], [-16.861, 4.693, 18.948], [-18.11, 5.414, 18.921], [-18.11, 6.857, 18.912], [-11.862, -1.079, 18.91], [-11.862, 0.364, 18.911], [-13.112, 1.086, 18.915], [-13.111, 2.529, 18.933], [-14.361, 3.25, 18.916], [-14.362, 4.693, 18.912], [-15.612, 5.414, 18.922], [-15.611, 6.857, 18.91], [-16.861, 7.579, 18.915], [-16.861, 9.022, 18.932], [-10.612, 1.085, 18.91], [-10.613, 2.528, 18.917], [-11.862, 3.25, 18.917], [-11.862, 4.693, 18.905], [-13.112, 5.415, 18.913], [-13.112, 6.858, 18.932], [-14.361, 7.579, 18.913], [-14.362, 9.022, 18.906], [-15.612, 9.743, 18.914], [-15.611, 11.186, 18.91], [-9.363, 3.25, 18.908], [-9.362, 4.693, 18.912], [-10.612, 5.414, 18.906], [-10.613, 6.857, 18.91], [-11.862, 7.579, 18.917], [-11.862, 9.022, 18.913], [-13.112, 9.744, 18.908], [-13.112, 11.187, 18.915], [-14.362, 11.908, 18.909], [-14.361, 13.351, 18.909], [-8.113, 5.414, 18.916], [-8.113, 6.857, 18.909], [-9.363, 7.579, 18.904], [-9.363, 9.022, 18.909], [-10.612, 9.743, 18.906], [-10.612, 11.186, 18.905], [-11.862, 11.908, 18.915], [-11.862, 13.351, 18.932], [-13.111, 14.072, 18.914], [-13.112, 15.516, 18.906], [-5.614, 5.414, 18.912], [-5.614, 6.857, 18.905], [-6.863, 7.579, 18.906], [-6.864, 9.022, 18.913], [-8.113, 9.744, 18.916], [-8.112, 11.186, 18.931], [-9.362, 11.908, 18.912], [-9.362, 13.351, 18.911], [-10.613, 14.072, 18.914], [-10.612, 15.516, 18.908], [-11.862, 16.237, 18.913], [-11.862, 17.68, 18.931], [-0.004, -0.002, 15.289], [-2.494, 6.49, 15.289], [-3.123, 2.525, 15.283], [-3.751, -1.44, 15.289], [-4.373, -5.412, 15.293], [-5.622, 9.018, 15.292], [-6.244, 5.051, 15.289], [-6.871, 1.087, 15.289], [-7.496, -2.886, 15.292], [-8.123, -6.858, 15.289], [-9.997, 3.608, 15.292], [-10.62, -0.36, 15.293], [-2.291, 0.36, 13.884], [-4.787, 6.854, 13.889], [-5.414, 2.887, 13.884], [-6.04, -1.081, 13.889], [-6.664, -5.051, 13.892], [-7.914, 9.38, 13.892], [-8.538, 5.411, 13.891], [-9.164, 1.444, 13.89], [-9.787, -2.525, 13.891], [-10.412, -6.494, 13.884], [-12.288, 3.966, 13.889], [-12.912, -0.001, 13.891], [-6.455, 11.181, 12.541], [-3.955, 4.692, 12.537], [-4.583, 0.721, 12.537], [-5.206, -3.247, 12.544], [-10.83, 5.772, 12.543], [-7.08, 7.216, 12.543], [-7.707, 3.248, 12.54], [-8.331, -0.72, 12.541], [-8.953, -4.689, 12.541], [-9.579, -8.66, 12.538], [-11.455, 1.802, 12.541], [-12.077, -2.164, 12.542], [0.0, 0.0, 9.94], [-2.499, 6.494, 9.94], [-3.124, 2.525, 9.94], [-3.749, -1.443, 9.94], [-4.374, -5.411, 9.94], [-5.624, 9.019, 9.94], [-6.249, 5.051, 9.94], [-6.873, 1.082, 9.94], [-7.498, -2.886, 9.94], [-8.123, -6.854, 9.94], [-9.998, 3.608, 9.94], [-10.623, -0.361, 9.94], [-2.291, 0.361, 8.591], [-4.791, 6.854, 8.591], [-5.415, 2.886, 8.591], [-6.04, -1.082, 8.591], [-6.665, -5.051, 8.591], [-7.915, 9.38, 8.591], [-8.54, 5.411, 8.591], [-9.165, 1.443, 8.591], [-9.789, -2.525, 8.591], [-10.414, -6.494, 8.591], [-12.289, 3.968, 8.591], [-12.914, 0.0, 8.591], [-6.457, 11.184, 7.19], [-3.957, 4.69, 7.19], [-4.582, 0.722, 7.19], [-5.207, -3.247, 7.19], [-10.831, 5.772, 7.19], [-7.082, 7.215, 7.19], [-7.707, 3.247, 7.19], [-8.331, -0.722, 7.19], [-8.956, -4.69, 7.19], [-9.581, -8.658, 7.19], [-11.456, 1.804, 7.19], [-12.081, -2.165, 7.19]]}}], "run_times": ["starting structure from the learned potential PET-MAD, 2 runs (80 to 134 atoms): 44 to 56 s each on 16 vCPUs (AMD EPYC).", "r²SCAN+rVV10 relaxation in our DFT code (80 atoms): 279 s on 16 vCPUs (AMD EPYC).", "r²SCAN+rVV10 single point in our DFT code, 2 runs (80 to 134 atoms): 133 to 342 s each on 60 vCPUs (AMD EPYC).", "r²SCAN+rVV10 single points on the whole and its two parts in our DFT code (80 atoms): 112 s on 16 vCPUs (AMD EPYC).", "r²SCAN+rVV10 relaxation in our DFT code (134 atoms): 366 s on 60 vCPUs (AMD EPYC).", "r²SCAN+rVV10 single points on the whole and its two parts in our DFT code (134 atoms): 229 s on 60 vCPUs (AMD EPYC)."]}